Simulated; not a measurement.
{"formula": "InPaSe3", "space_group": "Cmcm", "property": "refractive index and optical absorption", "method": {"name": "r²SCAN+rVV10 by independent particles, moved to HSE06's gap, without excitons, local fields, phonons or spin–orbit coupling", "program": "dft", "known_error": "In our tests on 54 crystals with direct gaps over 1.2 eV, it missed the refractive index measured below the gap by 3% on average, while Abbe numbers were about a quarter too high, and absorption near the edge was often only half the measured."}, "notes": ["Local fields would lower the index and the absorption most for light polarised perpendicular to its layers. In our tests on four layered semiconductors, that index less the one within the layers was 0.2 to 0.6 too high, so a large birefringence may be half the real one, and a small one many times too small or of the wrong sign. If p, d or f levels of Pa form a band edge, spin–orbit coupling mixes them, which can brighten a weak or forbidden transition, though not one that parity forbids, and can shrink the spread between polarisations. r²SCAN+rVV10 misplaces the f levels of Pa, so the transitions from or to them are unreliable.", "The onsets share the error of HSE06's gap. In our three tests on gaps that end in an empty f level, HSE06 without spin–orbit coupling lay 0 to 1.1 eV above the measured optical gap.", "The remaining notes are on the crystal's structure and ground state.", "Few compounds of Pa have been made, so a missing competing phase is likelier than usual.", "With spin–orbit coupling a gap in r²SCAN+rVV10 is usually too narrow, so it needn't be nearer the real one than the gap without."], "caution": "Some of these results are doubtful; see the notes after them.", "values": {"refractive_index_at_long_wavelengths": 3.0, "electronic_permittivity": 8.98, "refractive_index_at_589_nm": 3.94, "refractive_index_at_589_nm_by_polarisation": {"along a": 4.06, "along b": 3.8, "along c": 3.98}, "birefringence_at_long_wavelengths": 0.171, "birefringence_at_589_nm": 0.266, "abbe_number": null, "onset_of_direct_absorption_at_1_per_μm_eV": 1.85, "onset_above_band_gap_eV": 0.37, "onset_of_direct_absorption_at_10_per_μm_eV": 2.07, "direct_absorption_at_589_nm_per_μm": 14, "efficiency_of_an_ideal_solar_cell_0.5_μm_thick_by_direct_absorption_percent": 19.7}, "structure": {"cell": {"a": 4.138, "b": 13.549, "c": 10.61}, "sites": [["In", "4c", 0, 0.2766, 0.25], ["Pa", "4a", 0, 0, 0], ["Se", "4c", 0, 0.9386, 0.25], ["Se", "8f", 0, 0.369, 0.5444]], "relaxed_in": "r²SCAN+rVV10", "starting_structure": "a calculated one from the Alexandria database"}, "ground_state": {"method": "r²SCAN+rVV10", "program": "dft", "energy_above_hull_meV_per_atom": 96, "magnetic_order": "none"}, "notes_on_the_results": {"notes": ["Every transition is moved up by 0.71 eV, which makes the least direct gap 1.75 eV, as in HSE06. The band gap in HSE06 is 1.48 eV, and without phonons nothing is absorbed between the two.", "The transition across r²SCAN+rVV10's least direct gap, at Γ, is forbidden or nearly so: its Kane energy 2|p|²/m is under 0.01 eV. The first transition at that point whose mean Kane energy is 1 eV or more lies 2.74 eV higher.", "Some polarisation reaches 1 per μm at 1.82 eV, and at 1.92 eV all of them do, a spread of 0.10 eV. By axis, it is first reached at 1.92 eV along a, 1.82 eV along b and 1.90 eV along c.", "Up to 9 eV, the mean ε₂, smoothed by 0.1 eV, has peaks of 9.1 at 3.1 eV, 11 at 4.3 eV, 11 at 5.2 eV and 10 at 6.1 eV.", "Light of 589 nm lies above the direct gap, so the index there is the real part of a complex one, which we haven't tested and which can change fast with the wavelength. The mean index doesn't rise from 656 nm to 486, where it is 3.66 and 3.60, so it has no Abbe number.", "Sunlight (AM1.5G) offers 29.7 mA/cm² above the band gap of 1.48 eV, of which a film 500 nm thick on a mirror, with no reflection at its front, absorbs 18.3 by direct transitions. With only the radiative loss of a perfect absorber with that gap, a film's efficiency would be 19.7%.", "Spin–orbit coupling, which is left out, narrows the least direct gap by 0.21 eV, and may move the onsets by as much.", "The remaining notes are on the crystal's structure and ground state.", "At its size, the gap in r²SCAN+rVV10 is typically 20 to 40% too narrow, by our tests, and can be under half the real one."]}, "run_times": {"this_property": ["HSE06 single point with band energies (10 atoms, 81 k-points, bands at 6 k-points): 6.5 min on 16 vCPUs (Intel Xeon).", "HSE06 single point (10 atoms, 81 k-points): 2.5 min on 16 vCPUs (Intel Xeon).", "r²SCAN+rVV10 single point with independent-particle optics (10 atoms, 120 k-points, 60-point k-mesh for the optics, 151 bands, k·p interpolation between the k-points): 2.0 min on 4 vCPUs (Intel Xeon).", "r²SCAN+rVV10 single point with independent-particle optics (10 atoms, 120 k-points, 1 k-point for the optics, 41 empty bands): 56 s on 4 vCPUs (Intel Xeon).", "Together these used 2.6 vCPU-hours."]}}